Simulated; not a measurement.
{"formula": "PtAu2Sn4", "space_group": "C2/m", "property": "plasma frequency and Fermi velocity", "method": {"name": "r²SCAN", "program": "The DFT code and BoltzTraP2 26.3.1", "known_error": "In our tests on 28 metals, its plasma frequencies missed the measured ones by 13% in the median and were mostly too high, most of all in the magnets Fe and FeSn, at 1.7 and 2.6 times the measured."}, "notes": ["BoltzTraP2 interpolated the bands from 952 irreducible k-points. The sums over the Fermi surface are at 300 K, without spin–orbit coupling. The plasma frequency is Drude's, unscreened. All electrons are taken to have one mean free path λ, which isn't calculated. Correlations that make electrons heavier are left out."], "structure": {"cell": {"a": 12.905, "b": 4.222, "c": 6.872, "beta": 120.25}, "sites": [["Pt", "2a", 0, 0, 0], ["Au", "4i", 0.2625, 0, 0.2793], ["Sn", "4i", 0.1034, 0, 0.4567], ["Sn", "4i", 0.3764, 0, 0.0316]], "relaxed_in": "r²SCAN", "starting_structure": "a calculated one from the Alexandria database"}, "values": {"plasma_frequency_eV": 5.82, "rms_fermi_velocity_1e5_m_per_s": 9.4, "resistivity_times_mean_free_path_1e-16_ohm_m2": 14.5, "lowest_plasma_frequency_eV": 4.39, "highest_plasma_frequency_eV": 6.92, "resistivity_times_mean_free_path_along_best_axis_1e-16_ohm_m2": 11.1, "resistivity_times_mean_free_path_along_worst_axis_1e-16_ohm_m2": 24.4}, "ground_state": {"method": "r²SCAN", "program": "dft", "energy_above_hull_meV_per_atom": 7, "magnetic_order": "none"}, "notes_on_the_results": {"notes": ["The plasma frequency is 6.92 eV along b, 5.89 at 18° from c and 4.39 at 18° from the normal to the bc plane, with a root mean square of 5.82. On their own k-mesh, these sums have 0.34 states per eV and atom at the Fermi level.", "The resistivity times λ is 11.1 × 10⁻¹⁶ Ω m² along b, 13.2 at 16° from c and 24.4 at 16° from the normal to the bc plane, with a harmonic mean of 14.5."]}, "run_times": {"this_property": ["r²SCAN single point with band energies, 5 runs (7 atoms, 288 k-points): from 15 s (bands at 320 k-points) to 39 s (bands at 952 k-points) on 16 vCPUs (AMD EPYC), summing to 1.9 min.", "BoltzTraP2, band interpolation and Boltzmann transport, 3 runs (7 atoms, 5 bands): from 11 s (352 irreducible k-points) to 20 s (952 irreducible k-points) on 4 vCPUs (AMD EPYC), summing to 45 s.", "Together these used 33 vCPU-minutes."]}}